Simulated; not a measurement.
{"formula": "Li3Y2ScSe6", "space_group": "C2/m", "property": "electric field gradients and quadrupole couplings", "method": {"name": "r²SCAN", "program": "dft", "known_error": "In our tests on 74 crystals, 83 quadrupole couplings of various elements lay typically 10% from the measured ones, and within 25% four times in five, though small ones can be far off."}, "notes": ["The gradients are for atoms at rest. Vzz is the tensor's principal value of largest size. A coupling is the size of eQVzz/h, for the isotope's tabulated quadrupole moment Q (Stone, IAEA, INDC(NDS)-0833, 2021). A site's number counts its element's sites in the structure's order.", "The remaining notes are on the crystal's structure and ground state.", "The gap in r²SCAN is typically 20 to 30% too narrow, by our tests."], "values": {"sites": {"Li1": {"Vzz_1e21_V_per_m2": 0.04, "asymmetry": 0.04, "isotope": "7Li", "quadrupole_coupling_size_MHz": 0.039, "highest_NQR_line_MHz": 0.019}, "Li2": {"Vzz_1e21_V_per_m2": -0.021, "asymmetry": 0.63, "isotope": "7Li", "quadrupole_coupling_size_MHz": 0.021, "highest_NQR_line_MHz": 0.011}, "Y": {"Vzz_1e21_V_per_m2": 0.64, "asymmetry": 0.2}, "Sc": {"Vzz_1e21_V_per_m2": -0.26, "asymmetry": 0.54, "Vzz_axis": "along c", "isotope": "45Sc", "quadrupole_coupling_size_MHz": 1.4, "highest_NQR_line_MHz": 0.292}, "Se1": {"Vzz_1e21_V_per_m2": 2.56, "asymmetry": 0.17}, "Se2": {"Vzz_1e21_V_per_m2": 2.57, "asymmetry": 0.02}}}, "structure": {"cell": {"a": 6.926, "b": 11.997, "c": 6.859, "beta": 109.61}, "sites": [["Li", "2a", 0, 0, 0], ["Li", "4g", 0, 0.3369, 0], ["Y", "4h", 0, 0.167, 0.5], ["Sc", "2d", 0, 0.5, 0.5], ["Se", "4i", 0.2609, 0, 0.7463], ["Se", "8j", 0.2433, 0.3395, 0.7487]], "relaxed_in": "r²SCAN", "starting_structure": "a calculated one from the Alexandria database"}, "ground_state": {"method": "r²SCAN", "program": "dft", "energy_above_hull_meV_per_atom": 6, "magnetic_order": "none"}, "run_times": {"this_property": ["r²SCAN single point with electric field gradients (12 atoms, 160 k-points): 39 s on 4 vCPUs (Intel Xeon)."]}}